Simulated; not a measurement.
{"series": "AlN with n Ca on cation sites and n Ti on cation sites, in a cell of 48 formula units, as a film at -3% strain", "what_changes": "the number n", "about": "These values are gathered from the members' own records, and the series may have further members that aren't given here. A pair of members is compared in the methods that have both. The methods disagree on it if two put it in opposite orders, each by more than any stated margin, and it's otherwise too close to tell if one is within that margin. Signs are counted likewise. A percentage is null where the mean size is within the margin. Agreement between methods doesn't show that they're right.", "quantities": [{"quantity": "the wurtzite phase's gap, in eV", "methods_and_checks": ["DFT, from structures that the learned potential PET-MAD proposed. Each semilocal functional has its own relaxations, and any other method is a single point on those of r²SCAN+rVV10. A film is a bulk cell, strained from its own composition's stress-free wurtzite phase. The gap counts a defect's level. The nearest checks against measurements follow. The HSE06 gap, against AlScN, AlBN, AlYN and ZnMgO films: 12% off on 13 values (mark 10%); the changes are 39% off; 7 of 8 go the right way. This missed our marks."], "members": [{"member": "n = 0 (Al48N48)", "r²SCAN+rVV10": 5.31, "r²SCAN": 5.32, "PBEsol": 4.49, "LDA": 4.72, "HSE06": 6.08, "G₀W₀@r²SCAN": 6.89}, {"member": "n = 4 (Al40Ca4Ti4N48)", "r²SCAN+rVV10": 1.96, "r²SCAN": 1.97, "PBEsol": 1.69, "LDA": 1.67, "HSE06": 2.91}, {"member": "n = 8 (Al32Ca8Ti8N48)", "r²SCAN+rVV10": 1.58, "r²SCAN": 1.58, "PBEsol": 1.34, "LDA": 1.32, "HSE06": 2.44}], "agreement": {"margin": 0.03, "all methods": {"on_each_member's_sign": {"agree": 3, "disagree": 0}, "on_each_pair's_order": {"agree": 3, "disagree": 0}}, "r²SCAN against r²SCAN+rVV10": {"on_each_member's_sign": {"agree": 3, "disagree": 0}, "on_each_pair's_order": {"agree": 3, "disagree": 0}, "mean_difference": 0.00667, "mean_absolute_difference_as_percent_of_the_mean_size": 0.2, "mean_absolute_difference_in_changes_between_members_as_percent_of_their_mean_size": 0.3}, "PBEsol against r²SCAN+rVV10": {"on_each_member's_sign": {"agree": 3, "disagree": 0}, "on_each_pair's_order": {"agree": 3, "disagree": 0}, "mean_difference": -0.443, "mean_absolute_difference_as_percent_of_the_mean_size": 15.0, "mean_absolute_difference_in_changes_between_members_as_percent_of_their_mean_size": 15.5}, "LDA against r²SCAN+rVV10": {"on_each_member's_sign": {"agree": 3, "disagree": 0}, "on_each_pair's_order": {"agree": 3, "disagree": 0}, "mean_difference": -0.38, "mean_absolute_difference_as_percent_of_the_mean_size": 12.9, "mean_absolute_difference_in_changes_between_members_as_percent_of_their_mean_size": 8.8}, "HSE06 against r²SCAN+rVV10": {"on_each_member's_sign": {"agree": 3, "disagree": 0}, "on_each_pair's_order": {"agree": 3, "disagree": 0}, "mean_difference": 0.86, "mean_absolute_difference_as_percent_of_the_mean_size": 29.2, "mean_absolute_difference_in_changes_between_members_as_percent_of_their_mean_size": 4.8}}}, {"quantity": "the barrier to uniform reversal by the layered hexagonal structure, in meV per formula unit", "methods_and_checks": ["DFT, from structures that the learned potential PET-MAD proposed. Each semilocal functional has its own relaxations, and any other method is a single point on those of r²SCAN+rVV10. A film is a bulk cell, strained from its own composition's stress-free wurtzite phase. A barrier is its top over the starting state, so it leaves out the larger climb from any lower structure on the way. Barriers have no measured values. The nearest checks against measurements follow, for r²SCAN+rVV10. The steepest slope of a uniform reversal's energy against its polarisation, in stress-free cells, against alloy films' coercive fields: 4.0 times as large on 9 values (mark 50%). This missed our marks. In clamped AlScN it's 6 times. Films switch by nuclei and moving walls. That slope's relative changes, against those of coercive fields: the changes are 39% off; 12 of 14 go the right way. This met our marks."], "members": [{"member": "n = 0 (Al48N48)", "r²SCAN+rVV10": 707.7, "r²SCAN": 707.1, "PBEsol": 664.0, "LDA": 685.1, "HSE06": 700.5, "RPA@r²SCAN": 699.9}, {"member": "n = 4 (Al40Ca4Ti4N48)", "r²SCAN+rVV10": 613.7, "r²SCAN": 612.2, "PBEsol": 566.7, "LDA": 580.0, "HSE06": 607.0}, {"member": "n = 8 (Al32Ca8Ti8N48)", "r²SCAN+rVV10": 555.3, "r²SCAN": 552.3, "PBEsol": 512.0, "LDA": 511.1, "HSE06": 551.8}], "agreement": {"margin": 2.0, "all methods": {"on_each_member's_sign": {"agree": 3, "disagree": 0}, "on_each_pair's_order": {"agree": 3, "disagree": 0}}, "r²SCAN against r²SCAN+rVV10": {"on_each_member's_sign": {"agree": 3, "disagree": 0}, "on_each_pair's_order": {"agree": 3, "disagree": 0}, "mean_difference": -1.7, "mean_absolute_difference_as_percent_of_the_mean_size": 0.3, "mean_absolute_difference_in_changes_between_members_as_percent_of_their_mean_size": 1.6}, "PBEsol against r²SCAN+rVV10": {"on_each_member's_sign": {"agree": 3, "disagree": 0}, "on_each_pair's_order": {"agree": 3, "disagree": 0}, "mean_difference": -44.7, "mean_absolute_difference_as_percent_of_the_mean_size": 7.1, "mean_absolute_difference_in_changes_between_members_as_percent_of_their_mean_size": 2.4}, "LDA against r²SCAN+rVV10": {"on_each_member's_sign": {"agree": 3, "disagree": 0}, "on_each_pair's_order": {"agree": 3, "disagree": 0}, "mean_difference": -33.5, "mean_absolute_difference_as_percent_of_the_mean_size": 5.4, "mean_absolute_difference_in_changes_between_members_as_percent_of_their_mean_size": 14.2}, "HSE06 against r²SCAN+rVV10": {"on_each_member's_sign": {"agree": 3, "disagree": 0}, "on_each_pair's_order": {"agree": 3, "disagree": 0}, "mean_difference": -5.8, "mean_absolute_difference_as_percent_of_the_mean_size": 0.9, "mean_absolute_difference_in_changes_between_members_as_percent_of_their_mean_size": 2.4}}}, {"quantity": "the barrier on the lowest free path found, in meV per formula unit", "methods_and_checks": ["DFT, from structures that the learned potential PET-MAD proposed. Each semilocal functional has its own relaxations, and any other method is a single point on those of r²SCAN+rVV10. A film is a bulk cell, strained from its own composition's stress-free wurtzite phase. A barrier is its top over the starting state, so it leaves out the larger climb from any lower structure on the way. On a free path the rows of atoms needn't reverse in step, so its barrier depends on the cell's size. The main method is r²SCAN+rVV10. The other methods have only the saddle that is highest in the main one. Barriers have no measured values. The nearest checks against measurements follow, for r²SCAN+rVV10. The steepest slope of a uniform reversal's energy against its polarisation, in stress-free cells, against alloy films' coercive fields: 4.0 times as large on 9 values (mark 50%). This missed our marks. In clamped AlScN it's 6 times. Films switch by nuclei and moving walls. That slope's relative changes, against those of coercive fields: the changes are 39% off; 12 of 14 go the right way. This met our marks."], "members": [{"member": "n = 0 (Al48N48)", "r²SCAN+rVV10": 110.5, "r²SCAN": 105.8, "PBEsol": 108.6, "LDA": 113.0, "HSE06": 106.9}, {"member": "n = 4 (Al40Ca4Ti4N48)", "r²SCAN+rVV10": 89.8, "r²SCAN": 85.0, "PBEsol": 86.6, "LDA": 90.7, "HSE06": 84.4}, {"member": "n = 8 (Al32Ca8Ti8N48)", "r²SCAN+rVV10": 60.1, "r²SCAN": 55.4, "PBEsol": 59.0, "LDA": 62.4, "HSE06": 53.4}], "agreement": {"margin": 2.0, "all methods": {"on_each_member's_sign": {"agree": 3, "disagree": 0}, "on_each_pair's_order": {"agree": 3, "disagree": 0}}, "r²SCAN against r²SCAN+rVV10": {"on_each_member's_sign": {"agree": 3, "disagree": 0}, "on_each_pair's_order": {"agree": 3, "disagree": 0}, "mean_difference": -4.73, "mean_absolute_difference_as_percent_of_the_mean_size": 5.5, "mean_absolute_difference_in_changes_between_members_as_percent_of_their_mean_size": 0.2}, "PBEsol against r²SCAN+rVV10": {"on_each_member's_sign": {"agree": 3, "disagree": 0}, "on_each_pair's_order": {"agree": 3, "disagree": 0}, "mean_difference": -2.07, "mean_absolute_difference_as_percent_of_the_mean_size": 2.4, "mean_absolute_difference_in_changes_between_members_as_percent_of_their_mean_size": 4.2}, "LDA against r²SCAN+rVV10": {"on_each_member's_sign": {"agree": 3, "disagree": 0}, "on_each_pair's_order": {"agree": 3, "disagree": 0}, "mean_difference": 1.9, "mean_absolute_difference_as_percent_of_the_mean_size": 2.2, "mean_absolute_difference_in_changes_between_members_as_percent_of_their_mean_size": 3.2}, "HSE06 against r²SCAN+rVV10": {"on_each_member's_sign": {"agree": 3, "disagree": 0}, "on_each_pair's_order": {"agree": 3, "disagree": 0}, "mean_difference": -5.23, "mean_absolute_difference_as_percent_of_the_mean_size": 6.0, "mean_absolute_difference_in_changes_between_members_as_percent_of_their_mean_size": 6.2}}}, {"quantity": "the polarisation that reverses by the layered hexagonal structure, in μC/cm²", "methods_and_checks": ["DFT, from structures that the learned potential PET-MAD proposed. Each semilocal functional has its own relaxations, and any other method is a single point on those of r²SCAN+rVV10. A film is a bulk cell, strained from its own composition's stress-free wurtzite phase. The nearest checks against measurements follow, for r²SCAN+rVV10. The polarisation, against the remanent one of AlScN, AlBN, AlYN, AlGdN, GaScN and ZnMgO films: 7% off on 15 values (mark 10%); the changes are 37% off; 6 of 6 go the right way. This met our marks."], "members": [{"member": "n = 0 (Al48N48)", "r²SCAN+rVV10": 149.8, "r²SCAN": 149.4, "PBEsol": 149.0, "LDA": 151.7}, {"member": "n = 4 (Al40Ca4Ti4N48)", "r²SCAN+rVV10": 141.8, "r²SCAN": 141.4, "PBEsol": 141.1, "LDA": 143.4}, {"member": "n = 8 (Al32Ca8Ti8N48)", "r²SCAN+rVV10": 134.2, "r²SCAN": 133.7, "PBEsol": 133.6, "LDA": 135.7}], "agreement": {"margin": 0.3, "all methods": {"on_each_member's_sign": {"agree": 3, "disagree": 0}, "on_each_pair's_order": {"agree": 3, "disagree": 0}}, "r²SCAN against r²SCAN+rVV10": {"on_each_member's_sign": {"agree": 3, "disagree": 0}, "on_each_pair's_order": {"agree": 3, "disagree": 0}, "mean_difference": -0.433, "mean_absolute_difference_as_percent_of_the_mean_size": 0.3, "mean_absolute_difference_in_changes_between_members_as_percent_of_their_mean_size": 0.6}, "PBEsol against r²SCAN+rVV10": {"on_each_member's_sign": {"agree": 3, "disagree": 0}, "on_each_pair's_order": {"agree": 3, "disagree": 0}, "mean_difference": -0.7, "mean_absolute_difference_as_percent_of_the_mean_size": 0.5, "mean_absolute_difference_in_changes_between_members_as_percent_of_their_mean_size": 1.3}, "LDA against r²SCAN+rVV10": {"on_each_member's_sign": {"agree": 3, "disagree": 0}, "on_each_pair's_order": {"agree": 3, "disagree": 0}, "mean_difference": 1.67, "mean_absolute_difference_as_percent_of_the_mean_size": 1.2, "mean_absolute_difference_in_changes_between_members_as_percent_of_their_mean_size": 2.6}}}]}